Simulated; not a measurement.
{"formula": "ScHf3Zr4N8", "space_group": "R-3m", "property": "relaxed structure and formation energy", "method": {"name": "r²SCAN", "program": "dft", "known_error": "On compounds other than oxides and halides in our tests, it missed measured formation enthalpies by 0.06 eV per atom and volumes by 1.6% on average. Its competing phases and elements may have used any of our builds. Put on one zero, their energies agreed within 0.13 meV per atom in nine of ten, but about one magnetic run in fifty ended in another state."}, "notes": ["A learned potential took the relaxation's first steps, and DFT finished it. No distortion of lower symmetry was looked for, except any that an order of spins or orbitals brings, so the crystal may be unstable against one.", "The values with spin–orbit coupling rest on a further run, with no atom moved. All the others leave it out.", "The hull is built from a list of measured and predicted phases of these elements, in the same method. Most of those were relaxed by a learned potential and then loosely by DFT, which in a few left the potential's cell as it was.", "In our tests the cohesive energies of 22 transition metals missed by 0.4 eV per atom on average, and a compound carries its elements' errors in proportion.", "The states at the Fermi level are averaged over about 0.1 eV.", "A label such as Zr1 counts that element's sites, in the structure's order.", "The formation energy is relative to hcp Sc (ferromagnetic in r²SCAN, unlike the real metal; the moments lower that metal by about 40 meV per Sc atom), hcp Hf, ω-Zr (lower in r²SCAN than its usual form) and N₂ molecules.", "Our list of phases has no other structure of this formula, so none was compared."], "structure": {"cell": {"a": 6.426, "c": 15.826}, "sites": [["Sc", "3a", 0, 0, 0], ["Hf", "9e", 0.5, 0, 0], ["Zr", "3b", 0, 0, 0.5], ["Zr", "9d", 0.5, 0, 0.5], ["N", "6c", 0, 0, 0.2536], ["N", "18h", 0.166, 0.834, 0.5865]], "relaxed_in": "r²SCAN", "before_relaxation": {"source": "a calculated one from the Alexandria database", "space_group": "R-3m", "cell": {"a": 6.449, "c": 15.955}, "sites": [["Sc", "3a", 0, 0, 0], ["Hf", "9e", 0.5, 0, 0], ["Zr", "3b", 0, 0, 0.5], ["Zr", "9d", 0.5, 0, 0.5], ["N", "6c", 0, 0, 0.2548], ["N", "18h", 0.1656, 0.8344, 0.5873]]}}, "values": {"formation_energy_eV_per_atom": -1.973, "energy_above_hull_meV_per_atom": 31, "cohesive_energy_eV_per_atom": 7.23, "band_gap_eV": 0.0, "states_at_fermi_level_per_eV_per_atom": 0.31, "unenhanced_sommerfeld_coefficient_mJ_per_K2_per_mol_of_atoms": 0.72, "density_g_per_cm3": 9.31, "volume_Å3_per_atom": 11.79, "magnetic_order": "none", "formation_energy_with_spin_orbit_eV_per_atom": -1.971, "band_gap_with_spin_orbit_eV": 0.0, "states_at_fermi_level_with_spin_orbit_per_eV_per_atom": 0.3, "dimensions_of_bonding": 3, "is_polar": false, "nearest_neighbours_Å": {"Hf–N": 2.24, "Sc–N": 2.25, "Zr–N": 2.3}, "neighbours": {"Sc": "6 N at 2.25 Å, 6 Hf at 3.21 Å and 6 Zr at 3.22 Å [ScN₆ octahedron]", "Hf": "6 N at 2.24 Å, 4 Hf at 3.21 Å, 2 Sc at 3.21 Å and 6 Zr at 3.22 Å [HfN₆ octahedron]", "Zr1": "6 N at 2.30 Å, 6 Zr at 3.21 Å and 6 Hf at 3.22 Å [ZrN₆ octahedron]", "Zr2": "6 N at 2.31 Å, 6 Zr at 3.21 Å, 4 Hf at 3.22 Å and 2 Sc at 3.22 Å [ZrN₆ octahedron]", "N1": "3 Hf at 2.24 Å and 3 Zr at 2.31 Å", "N2": "2 Hf at 2.24 Å, 1 Sc at 2.25 Å and 3 Zr (1 at 2.30 and 2 at 2.31 Å)"}, "lowest_mixture_of_other_formulas": [{"formula": "HfZrN2", "space_group": "P6_3/mmc", "share_of_atoms": 0.75, "formation_energy_eV_per_atom": -1.97, "structure_is_from": "Alexandria"}, {"formula": "ScZrN2", "space_group": "P4/mmm", "share_of_atoms": 0.25, "formation_energy_eV_per_atom": -2.106, "structure_is_from": "OQMD"}], "energy_above_that_mixture_meV_per_atom": 31}, "notes_on_the_results": {"notes": ["Through its 6 N, Sc shares edges with 6 Hf and 6 Zr, and corners with 6 Zr. Through its 6 N, Hf shares edges with 2 Sc, 4 Hf and 6 Zr, and corners with 6 Zr. Through its 6 N, Zr1 shares edges with 6 Hf and 6 Zr, and corners with 6 Sc. Through its 6 N, Zr2 shares edges with 2 Sc, 4 Hf and 6 Zr, and corners with 6 Hf.", "No lower state came from starting with parallel spins."]}, "run_times": {"relaxation_and_ground_state": ["The learned potential PET-MAD, first guess at the structure, which DFT may not use (16 atoms): 10 s on 4 vCPUs (AMD EPYC).", "r²SCAN single point, 4 runs (16 atoms): from 12 s (6×6×6 k-mesh, light settings) to 21 s (6×6×6 k-mesh, spin-polarised, light settings) on 4 vCPUs (AMD EPYC), summing to 66 s.", "r²SCAN single point (16 atoms, 11×11×11 k-mesh): 17 s on 16 vCPUs (AMD EPYC).", "r²SCAN relaxation (16 atoms, 6×6×6 k-mesh, 5 steps): 12 s on 16 vCPUs (Intel Xeon).", "r²SCAN single point with band energies (16 atoms, 6×6×6 k-mesh, bands at 116 k-points): 14 s on 16 vCPUs (AMD EPYC).", "r²SCAN single point with density of states (16 atoms, 98 k-points, 784-point k-mesh for the density of states): 10 s on 16 vCPUs (AMD EPYC).", "r²SCAN+SOC single point with density of states (16 atoms, 98 k-points, 784-point k-mesh for the density of states): 21 s on 16 vCPUs (AMD EPYC).", "Together these used 25 vCPU-minutes."]}}